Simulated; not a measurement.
{"formula": "AgPu2F8", "space_group": "C2/m", "property": "magnetic ground state among collinear orders", "method": {"name": "r²SCAN", "program": "dft", "known_error": "On compounds of Ce, Yb and the actinides in our tests, it told rightly whether a magnet has a net moment or is an antiferromagnet in 29 of 41, and gave moments to 30 of 43 that have no magnetic order."}, "notes": ["The moments are spins alone, and a site's is that within a sphere whose radius is about 0.4 of its atom's shortest bond.", "The values with spin–orbit coupling rest on a further run, with no atom moved and the spins started along c. All the others leave it out. A small change in an actinide's spin doesn't show that the coupling matters little.", "The polarisation is averaged over about 0.1 eV.", "A partly filled 5f shell has several states in r²SCAN, and a calculation can end in one that is up to 0.1 eV per atom above the lowest, with another gap and another ranking of the magnetic orders.", "The moments on plutonium are the spins alone, without the orbital moment, which opposes the spin and is usually as large or larger. The real moments on plutonium, and their order, may be quite different, or they may vanish.", "Without a U, r²SCAN can turn an insulating oxide or halide with moments into a metal.", "r²SCAN can give a metal moments that are too large, or that the real one lacks, and can choose the wrong order."], "caution": "Some of these results are doubtful; see the notes after them.", "structure": {"cell": {"a": 11.197, "b": 7.254, "c": 4.11, "beta": 107.34}, "sites": [["Ag", "2a", 0, 0, 0], ["Pu", "4i", 0.3256, 0, 0.5916], ["F", "4i", 0.2208, 0, 1.0001], ["F", "4i", 0.4443, 0, 0.2004], ["F", "8j", 0.138, 0.1967, 0.4267]], "relaxed_in": "r²SCAN", "starting_structure": "a calculated one from the Alexandria database"}, "values": {"magnetic_order": "ferromagnetic", "kind_of_order_is_decided_in_this_method": true, "net_moment_μB_per_formula_unit": 9.0, "magnetisation_T": 0.66, "site_moments_μB": {"Pu": 3.99}, "spin_polarisation_at_fermi_level_percent": 100, "whole_band_gap_of_the_insulating_spin_eV": 3.41, "with_spin_orbit": {"sizes_of_spin_moments_μB": {"Pu": 3.82}, "net_spin_moment_μB_per_formula_unit": 8.68}, "without_it_on_the_same_k_points": {"sizes_of_spin_moments_μB": {"Pu": 3.99}, "net_spin_moment_μB_per_formula_unit": 9.0}, "list_of_orders": [{"order": "spins opposed in all of the Pu–Pu pairs at 3.98 Å, none at 4.11 Å and none at 4.19 Å", "energy_meV_per_magnetic_atom": -1.6}, {"order": "parallel spins", "energy_meV_per_magnetic_atom": 0}, {"order": "spins opposed in none of the Pu–Pu pairs at 3.98 Å, all at 4.11 Å and all at 4.19 Å", "energy_meV_per_magnetic_atom": 0.1}, {"order": "spins opposed in all of the Pu–Pu pairs at 3.98 Å, none at 4.11 Å and all at 4.19 Å", "energy_meV_per_magnetic_atom": 1.0}]}, "ground_state": {"method": "r²SCAN", "program": "dft", "energy_above_hull_meV_per_atom": 42}, "notes_on_the_results": {"notes": ["By their coarse meshes of k-points, the list's energies can be several meV off.", "This is the lowest state found from ten collinear starts. The list's distances and energies, per Pu, are from rougher runs with fewer k-points, on the structure relaxed from parallel spins. With the two compared states relaxed and with the full k-points, the best other state lies 17.3 meV per Pu higher. The list leaves out further states, from +1.1 up.", "The ground state's Fermi level lies about 0.1 eV above a gap of about 0.7 eV, with 1 electron between them for every 11 atoms, and about 0.2 eV below a gap of about 0.5 eV, with 1 hole between them for every 11 atoms. It is a half-metal, with its gap in the minority spin. r²SCAN puts the filled 5f levels of plutonium too high and the empty ones too low, which can close a gap, and then makes its magnetic order and spin polarisation unreliable.", "Spin–orbit coupling takes the ground state's density of states at the Fermi level from 0.68 to 0.87 per eV per atom. So large a change may come from a sharp peak, and is then unreliable."]}}